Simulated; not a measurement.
{"formula": "LiEuUF8", "space_group": "I-4", "property": "magnetic ground state among collinear orders", "method": {"name": "r²SCAN+U (U = 1 eV on uranium)", "program": "dft", "known_error": "On oxides and halides of Ce and uranium we have tested it on only two measured magnets, which are too few to give its error."}, "notes": ["The moments are spins alone, and a site's is that within a sphere whose radius is about 0.4 of its atom's shortest bond.", "The values with spin–orbit coupling rest on a further run, with no atom moved and the spins started along c. All the others leave it out. A small change in an actinide's spin doesn't show that the coupling matters little.", "The polarisation is averaged over about 0.1 eV.", "r²SCAN can make the volume of a compound of divalent Eu 5% too small. It also binds trivalent Eu too weakly, by about 0.6 eV for each Eu atom beyond its usual error, in our test against measurement.", "The moments on uranium are the spins alone, without the orbital moment, which opposes the spin and is usually as large or larger. The real moments on uranium, and their order, may be quite different, or they may vanish."], "caution": "Some of these results are doubtful; see the notes after them.", "values": {"magnetic_order": "ferromagnetic", "kind_of_order_is_decided_in_this_method": false, "net_moment_μB_per_formula_unit": 8.0, "magnetisation_T": 0.6, "site_moments_μB": {"Eu": 6.08, "U": 1.51}, "spin_polarisation_at_fermi_level_percent": 100, "whole_band_gap_of_the_insulating_spin_eV": 5.7, "with_spin_orbit": {"sizes_of_spin_moments_μB": {"Eu": 6.07, "U": 1.38}, "net_spin_moment_μB_per_formula_unit": 7.85}, "without_it_on_the_same_k_points": {"sizes_of_spin_moments_μB": {"Eu": 6.08, "U": 1.51}, "net_spin_moment_μB_per_formula_unit": 8.0}, "list_of_orders": [{"order": "spins opposed in none of the U–U pairs at 5.29 Å, none at 5.33 Å, none at 6.70 Å and all of the Eu–Eu pairs at 5.29 Å", "energy_meV_per_magnetic_atom": -10.7}, {"order": "spins opposed in all of the U–U pairs at 5.29 Å, all at 5.33 Å, 2/3 at 6.70 Å and all of the Eu–Eu pairs at 5.29 Å", "energy_meV_per_magnetic_atom": -10.3}, {"order": "parallel spins", "energy_meV_per_magnetic_atom": 0}, {"order": "Eu opposed to U", "energy_meV_per_magnetic_atom": 4.2}]}, "structure": {"cell": {"a": 5.308, "c": 11.126}, "sites": [["Li", "2a", 0, 0, 0], ["Eu", "2c", 0, 0.5, 0.25], ["U", "2b", 0, 0, 0.5], ["F", "8g", 0.17, 0.2025, 0.6582], ["F", "8g", 0.1669, 0.7234, 0.0749]], "relaxed_in": "r²SCAN+U (U = 1 eV on uranium)", "starting_structure": "a calculated one, made by putting other elements into a structure from the Materials Project or the Crystallography Open Database and relaxing it with the learned potential PET-OMat"}, "ground_state": {"method": "r²SCAN+U", "program": "dft", "energy_above_hull_meV_per_atom": 46}, "notes_on_the_results": {"notes": ["By their coarse meshes of k-points, the list's energies can be several meV off.", "Its Eu has a moment of about 6 μB, which marks it as trivalent, or nearly so. The real trivalent ion has no moment in its ground state, since its orbital moment, which is left out here, cancels its spin. r²SCAN+U also puts its one empty majority-spin 4f level at or just above the Fermi level, which closes any real gap or makes it far too narrow.", "The magnetic order is undecided, since the lowest states are too close to rank with confidence. One of them has a net moment of 1.8 μB per formula unit, and the values are for another.", "This is the lowest state found from 16 collinear starts. The list's distances and energies, per Eu or U atom, are from rougher runs with fewer k-points, on the structure relaxed from parallel spins. With the two compared states relaxed and with the full k-points, the best other state lies 2.2 meV per Eu or U atom higher. The list leaves out further states, from +1.1 up.", "An order of the f orbitals strains the crystal by up to 0.9% and shifts atoms by up to 0.04 Å, which is averaged out in the structure that is given. Before that averaging, U has 8 F at 2.23 to 2.31 Å; Eu has 8 F at 2.28 to 2.46 Å.", "The electrons with a U may settle in several states, and this is the lowest that a search found in this cell. The orbitals with a U have less symmetry than the starting structure, and the atoms were free to follow.", "The ground state's Fermi level lies less than 0.1 eV above a gap of about 0.4 eV, with 1 electron between them for every 11 atoms, and less than 0.1 eV below a gap of about 1.4 eV, with 1 hole between them for every 11 atoms. It is a half-metal, with its gap in the minority spin. r²SCAN puts europium's filled 4f states too high, which often closes a gap, and then makes its magnetic order and spin polarisation unreliable. In that functional the crystal's electrons nearly fill whole bands, so the real one may well be a semiconductor."]}}